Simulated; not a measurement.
{"title": "Cl* + H* → HCl(g), at the two atoms of one dimer (Si–Cl and Si–H) on otherwise H-covered Si₀.₂₅Ge₀.₇₅(001)-2×1", "sort": "recombinative desorption", "process": "epitaxy on Si₀.₂₅Ge₀.₇₅ from the vapour, or its doping, pretreatment or contamination", "equation": "Cl* + H* → HCl(g)", "surface": "H-covered Si₀.₂₅Ge₀.₇₅(001)-2×1: rows of dimers, eight to a cell. Each dangling bond bears H, except at the reacting site. The site is the two atoms of one dimer (Si and Si), of which the first bears Cl and the second H. In the equation, * marks a group on the surface.", "series": [{"series": "recombinative desorption, as the crystal changes (reaction: Cl* + H* → HCl(g); face: (001)-2×1; cover of the other sites: H; site: the two atoms of one dimer)", "what_changes": "the crystal", "here": "Si₀.₂₅Ge₀.₇₅, at the two atoms of one dimer (Si–Cl and Si–H)"}, {"series": "recombinative desorption, as the reaction changes (crystal: Si₀.₂₅Ge₀.₇₅; face: (001)-2×1; cover of the other sites: H; site: the two atoms of one dimer)", "what_changes": "the reaction", "here": "Cl* + H* → HCl(g), at the two atoms of one dimer (Si–Cl and Si–H)"}, {"series": "recombinative desorption, as the cover of the other sites changes (reaction: Cl* + H* → HCl(g); crystal: Si₀.₂₅Ge₀.₇₅; face: (001)-2×1; at the two atoms of one dimer (Si–Cl and Si–H))", "what_changes": "the cover of the other sites", "here": "H"}, {"series": "recombinative desorption, as the site changes (reaction: Cl* + H* → HCl(g); crystal: Si₀.₂₅Ge₀.₇₅; face: (001)-2×1; cover of the other sites: H)", "what_changes": "the site", "here": "at the two atoms of one dimer (Si–Cl and Si–H)"}, {"series": "recombinative desorption, as the strain changes (reaction: Cl* + H* → HCl(g); crystal: Si₀.₂₅Ge₀.₇₅; face: (001)-2×1; cover of the other sites: H; at the two atoms of one dimer (Si–Cl and Si–H))", "what_changes": "the strain", "here": "none"}], "method": {"slab": "The slab has 7 atomic layers, and was built at the weighted mean of the r²SCAN+rVV10 lattice constants of Si and Ge. Its atoms are in one fixed random arrangement, apart from the site's, and other arrangements would give other values. Its lowest two layers are held, as is the underside's ending of H. The top's reconstruction and cover were chosen, and weren't tested against others. For this record DFT relaxed all but the 64 held atoms of the slab's 160 (Ge₈₃Si₂₉H₄₇Cl), in a periodic cell of 15.84 by 15.84 Å at 90° (2.51 nm²) that is 25 Å high.", "dft": "Plane-wave PAW DFT in our DFT code, with a cutoff of 510 eV (around which the plane waves fade out), the single k-point (0.25, 0.25), Gaussian smearing of 0.02 eV and a dipole correction. Each gas is one molecule in a box, at the same cutoff. Structures were converged on r²SCAN+rVV10's own forces, to 0.03 eV/Å unless a doubt says otherwise, by our optimiser, in which a learned potential only chooses the next point. Each energy is then a single point with a search for lower electronic states, magnetic ones included. The values in HSE06-D3(BJ), rev-vdW-DF2 and RPBE are such single points on r²SCAN+rVV10's structures, and not those methods' own minima or saddles. RPBE has no dispersion term, so can put a state that dispersion binds, as it does a large adsorbed molecule, far too high.", "search": "Paths were searched with the potential PET-MAD (PET-MAD-S 1.6, learned from r²SCAN without spin), with D3(BJ) added. From 3 choices of reacting atoms it relaxed 95 poses with the bonds half made, tried to climb from 3 of them to saddles, and drove the bonds from 10 other starts, and found 9 paths, repeats included. One of the lowest paths was then tried in DFT. Each saddle has a negative curvature in DFT, and was followed down on both sides. A lower path, or another reaction altogether, may exist.", "clusters": "A value “on a cluster” is the slab's in HSE06-D3(BJ), plus the named method's less HSE06-D3(BJ)'s on H13ClGe6Si3, which is cut from each structure around the reacting atoms, with H on its 12 cut bonds. A gas is its own cluster. Those runs are our DFT code's, all-electron and scalar-relativistic, with the functionals in x2c-TZVPPall with added diffuse functions, and with no counterpoise correction. Whatever the cluster leaves out, such as most of a molecule's binding by dispersion, stays the hybrid's. As a test of the cut, the change from r²SCAN+rVV10 to HSE06-D3(BJ) in the barrier differs by 0.04 eV between cluster and slab, or 1% of that value.", "zero_point_terms": "They are harmonic, from the vibrations of 8 atoms at and around the reacting bonds, with all the others held. Each is for r²SCAN+rVV10's own states, and needn't suit a method whose value is between others."}, "known_errors": ["This sort of step missed our check against measurements. Against 6 measured barriers to the desorption of H₂ from Si, Ge and diamond, and of HCl and HBr from Ge, with zero-point terms added and the lowest of our mechanisms for each, r²SCAN+rVV10 was off by 0.33 eV on average (15% of their mean size), and too high in 4. On the same structures the error was 0.34 eV (15%) in HSE06-D3(BJ), 0.43 eV (19%) in rev-vdW-DF2, 0.49 eV (21%) in RPBE. Of 8 differences over 0.3 eV between those cases, r²SCAN+rVV10 had the right sign in 8, and was off by 0.63 eV (39%) on average. Most of the references rest on desorption peaks with an assumed prefactor, and are uncertain by about 15%. The largest misses, on diamond, are each for one mechanism. ", "In 94 random steps of this kind, a second search with two to four times the tries found a path more than 0.1 eV lower, or one with no barrier, in 6, where barriers averaged 1.0 eV. Six slower ones hadn't ended, and neither search can find a mechanism that wasn't among its routes.", "On our structures, mostly of non-metals, VASP's single points repeated 133 of r²SCAN+rVV10's barriers to 0.008 eV on average (1% of their mean size), and 159 reaction energies to 0.012 eV (1%). A finer k-mesh moved such values by under 0.01 eV on average (under 1%), and by 0.17 eV at most.", "Energies are electronic ones, extrapolated to no smearing, with no zero-point, thermal or entropy terms and no spin–orbit coupling. They hold for this slab and coverage, and the slab's size wasn't varied for this case."], "reacting_bonds": {"site_and_mechanism": "the two groups join and leave", "bonds_to_form": ["Cl160–H159"], "bonds_to_break": ["Si12–H159"], "pairs_that_the_search_drew_together": ["Si11–H159"], "bonds_free_to_break_or_stay": ["Si11–Cl160"]}, "outcome": "One saddle was found on the path. The path's largest rise is from the surface before the step to the products apart.", "values": [{"quantity": "barrier", "definition": "The energy of the saddle less that of the surface before the step.", "eV": {"r²SCAN+rVV10": 2.75, "HSE06-D3(BJ)": 2.64, "rev-vdW-DF2": 2.44, "RPBE": 2.38, "ωB97M-V on a cluster": 2.83}, "agreement": "The slab's 3 methods with dispersion span 0.31 eV, or 11% of r²SCAN+rVV10's value.", "zero_point_term_to_add_eV": {"r²SCAN+rVV10": -0.05}}, {"quantity": "reverse barrier", "definition": "The energy of the saddle less that of the path's end.", "eV": {"r²SCAN+rVV10": 0.01, "HSE06-D3(BJ)": 0.0, "rev-vdW-DF2": 0.0, "RPBE": 0.0, "ωB97M-V on a cluster": -0.03}, "agreement": "The slab's 3 methods with dispersion span 0.01 eV.", "zero_point_term_to_add_eV": {"r²SCAN+rVV10": 0.0}}, {"quantity": "largest rise", "definition": "Each method's own largest rise from one state to a later one, between the reactants and the products, among the states that it calculated. In r²SCAN+rVV10 it's from the surface before the step to the products apart.", "eV": {"r²SCAN+rVV10": 3.01, "HSE06-D3(BJ)": 2.96, "rev-vdW-DF2": 2.7, "RPBE": 2.42, "ωB97M-V on a cluster": 3.09}, "agreement": "The slab's 3 methods with dispersion span 0.31 eV, or 10% of r²SCAN+rVV10's value.", "zero_point_term_to_add_eV": {"r²SCAN+rVV10": -0.08}}, {"quantity": "reaction energy", "definition": "The energy of the products apart less that of the surface before the step. It's negative where the step releases energy. The surface after is the lowest of 3 relaxed forms.", "eV": {"r²SCAN+rVV10": 3.01, "HSE06-D3(BJ)": 2.96, "rev-vdW-DF2": 2.7, "RPBE": 2.42, "ωB97M-V on a cluster": 3.09}, "agreement": "The slab's 3 methods with dispersion agree on the sign, and span 0.31 eV, or 10% of r²SCAN+rVV10's value. RPBE, without dispersion, has the same sign as r²SCAN+rVV10.", "zero_point_term_to_add_eV": {"r²SCAN+rVV10": -0.08}}, {"quantity": "reaction energy before anything leaves", "definition": "The energy of the path's end less that of the surface before the step.", "eV": {"r²SCAN+rVV10": 2.74, "HSE06-D3(BJ)": 2.63, "rev-vdW-DF2": 2.44, "RPBE": 2.38, "ωB97M-V on a cluster": 2.86}, "agreement": "The slab's 3 methods with dispersion agree on the sign, and span 0.30 eV, or 11% of r²SCAN+rVV10's value. RPBE, without dispersion, has the same sign as r²SCAN+rVV10.", "zero_point_term_to_add_eV": {"r²SCAN+rVV10": -0.05}}, {"quantity": "desorption energy of what leaves", "definition": "The energy of the products apart less that of the path's end. It includes the surface's relaxation afterwards, and no barrier to it was searched for.", "eV": {"r²SCAN+rVV10": 0.28, "HSE06-D3(BJ)": 0.32, "rev-vdW-DF2": 0.26, "RPBE": 0.04, "ωB97M-V on a cluster": 0.23}, "agreement": "The slab's 3 methods with dispersion agree on the sign, and span 0.06 eV, or 21% of r²SCAN+rVV10's value. RPBE, without dispersion, has the same sign as r²SCAN+rVV10.", "zero_point_term_to_add_eV": {"r²SCAN+rVV10": -0.02}}], "rate_constants": {"about": "log₁₀ of rates in s⁻¹ over one saddle at one site, by harmonic transition-state theory. Each takes its method's energies, and r²SCAN+rVV10's quantum vibrations of the atoms that the zero-point terms cover, with those under 50 cm⁻¹ raised to that. The spread is that of the methods with dispersion. It isn't the whole error, since tunnelling, other paths, anharmonic motion and the other atoms' entropy are left out. None is given where a barrier is too low for the theory, or from a molecule that the method binds by under 3kT. They haven't been checked against measurements, and aren't rates of growth or etching.", "tables": [{"of": "From the surface before the step over the saddle. The products lie above this saddle, so the whole step can be far slower.", "rates": [{"celsius": 300, "log10_per_second": {"r²SCAN+rVV10": -10.2, "HSE06-D3(BJ)": -9.2, "rev-vdW-DF2": -7.5, "RPBE": -6.9, "ωB97M-V on a cluster": -10.9}, "spread_in_decades": 3.4}, {"celsius": 400, "log10_per_second": {"r²SCAN+rVV10": -6.6, "HSE06-D3(BJ)": -5.7, "rev-vdW-DF2": -4.3, "RPBE": -3.8, "ωB97M-V on a cluster": -7.2}, "spread_in_decades": 2.9}, {"celsius": 500, "log10_per_second": {"r²SCAN+rVV10": -3.9, "HSE06-D3(BJ)": -3.2, "rev-vdW-DF2": -1.9, "RPBE": -1.5, "ωB97M-V on a cluster": -4.5}, "spread_in_decades": 2.6}]}]}, "states": {"about": "All of these are r²SCAN+rVV10's, unless a key names another method. An atom's number is its place in the cell, and a bonded neighbour is any atom within about 1.3 times the sum of the covalent radii, which at a saddle can be a mere contact. Energies count from the surface before the step, with any arriving gas far away. An imaginary wavenumber is from DFT's curvature along a direction that the optimiser's model gave, so its size is a lower limit. Stiff vibrations are the harmonic ones above 1300 cm⁻¹, of the atoms around the reacting bonds alone. Bader's charges are left out where their basins were doubtful, and on a slab with covalent bonds between like atoms, where their signs can mislead. Löwdin's are on another scale, and are too positive by the electrons that their orbitals miss, as their mean shows. A slab's gap and edges are those of the whole thin slab at its k-points, surface states and underside included, so they aren't the material's own. Those points omit Γ, so they can overstate even the slab's gap, and serve only to compare states. Where a molecule has no bound empty level, its LUMO is a state of its box. The dipole is the whole cell's, and is positive where its positive end is on top.", "in_order": [{"state": "the surface before the step", "is": "a minimum", "energy_eV": 0.0, "lengths_Å": {"Cl160–H159": 3.65, "Si12–H159": 1.49, "Si11–H159": 3.23, "Si11–Cl160": 2.08}, "stiff_vibrations_per_cm": [2163], "bonded_neighbours_Å": {"Si11": "Cl160 2.08, Ge23 2.41, Ge27 2.41, Si12 2.41", "Si12": "H159 1.49, Ge24 2.40, Ge28 2.40, Si11 2.41", "H159": "Si12 1.49", "Cl160": "Si11 2.08"}, "loewdin_charges_e": {"Si11": 0.41, "Si12": 0.18, "H159": -0.04, "Cl160": -0.24, "mean of all atoms": 0.03}, "gap_eV": {"r²SCAN+rVV10": 1.84, "HSE06-D3(BJ)": 2.25}, "band_edges_from_the_vacuum_eV": {"r²SCAN+rVV10": {"highest_filled": -5.24, "lowest_empty": -3.39}, "HSE06-D3(BJ)": {"highest_filled": -5.43, "lowest_empty": -3.18}}, "dipole_e_Å": 0.07}, {"state": "the path's start", "is": "a minimum", "energy_eV": 0.0, "lengths_Å": {"Cl160–H159": 3.65, "Si12–H159": 1.49, "Si11–H159": 3.23, "Si11–Cl160": 2.08}}, {"state": "the saddle", "is": "a saddle", "energy_eV": 2.75, "lengths_Å": {"Cl160–H159": 1.32, "Si12–H159": 2.4, "Si11–H159": 2.84, "Si11–Cl160": 3.4}, "angles_deg": {"Si12–H159–Cl160": 155, "Si11–Cl160–H159": 54}, "imaginary_wavenumber_per_cm": 18, "stiff_vibrations_per_cm": [2323], "bonded_neighbours_Å": {"Si11": "Si12 2.33, Ge23 2.37, Ge27 2.39", "Si12": "Si11 2.33, Ge24 2.43, Ge28 2.43", "H159": "Cl160 1.32", "Cl160": "H159 1.32"}, "loewdin_charges_e": {"Si11": 0.29, "Si12": -0.13, "H159": 0.22, "Cl160": -0.21, "mean of all atoms": 0.03}, "gap_eV": {"r²SCAN+rVV10": 1.25, "HSE06-D3(BJ)": 1.63}, "dipole_e_Å": -0.05}, {"state": "the path's end", "is": "a minimum", "energy_eV": 2.74, "lengths_Å": {"Cl160–H159": 1.32, "Si12–H159": 2.32, "Si11–H159": 3.14, "Si11–Cl160": 3.93}, "stiff_vibrations_per_cm": [2279], "bonded_neighbours_Å": {"Si11": "Si12 2.31, Ge23 2.37, Ge27 2.39", "Si12": "Si11 2.31, Ge24 2.42, Ge28 2.43", "H159": "Cl160 1.32", "Cl160": "H159 1.32"}, "loewdin_charges_e": {"Si11": 0.28, "Si12": -0.12, "H159": 0.21, "Cl160": -0.23, "mean of all atoms": 0.03}, "gap_eV": {"r²SCAN+rVV10": 1.18, "HSE06-D3(BJ)": 1.56}, "dipole_e_Å": -0.12}, {"state": "the surface after the step", "is": "a minimum", "bonded_neighbours_Å": {"Si11": "Si12 2.30, Ge23 2.38, Ge27 2.39", "Si12": "Si11 2.30, Ge24 2.43, Ge28 2.43"}, "loewdin_charges_e": {"Si11": 0.24, "Si12": -0.09, "mean of all atoms": 0.03}, "gap_eV": {"r²SCAN+rVV10": 1.18, "HSE06-D3(BJ)": 1.54}, "band_edges_from_the_vacuum_eV": {"r²SCAN+rVV10": {"highest_filled": -5.04, "lowest_empty": -3.86}, "HSE06-D3(BJ)": {"highest_filled": -5.2, "lowest_empty": -3.66}}, "dipole_e_Å": 0.13}, {"state": "the leaving gas", "is": "a molecule of HCl", "lengths_Å": {"Cl160–H159": 1.28}, "stiff_vibrations_per_cm": [2970], "bonded_neighbours_Å": {"H159": "Cl160 1.28", "Cl160": "H159 1.28"}, "loewdin_charges_e": {"H159": 0.28, "Cl160": -0.19, "mean of all atoms": 0.05}, "homo_lumo_gap_eV": {"r²SCAN+rVV10": 7.77, "HSE06-D3(BJ)": 8.29}}]}, "structures": {"about": "Positions in Å of the reacting groups and the atoms that hold them, with the vacuum along +z. The slab is periodic in its plane, so two bonded atoms may be printed a cell apart. The minima and saddles are r²SCAN+rVV10's.", "the path's start": "Si11 8.72 7.96 15.22; Si12 11.13 7.95 15.24; Ge23 8.05 5.96 14.07; Ge24 11.80 5.97 14.06; Ge27 8.07 9.93 13.99; Ge28 11.75 9.89 13.99; H159 11.62 8.00 16.65; Cl160 8.00 8.02 17.18", "the saddle": "Si11 9.02 7.94 14.80; Si12 11.25 7.95 15.46; Ge23 8.03 5.91 14.09; Ge24 11.80 6.02 14.10; Ge27 8.06 9.97 13.99; Ge28 11.74 9.85 14.02; H159 9.97 8.50 17.42; Cl160 8.89 8.88 18.07", "the path's end": "Si11 9.02 7.94 14.79; Si12 11.24 7.95 15.43; Ge23 8.03 5.90 14.09; Ge24 11.80 6.00 14.10; Ge27 8.06 9.98 14.01; Ge28 11.74 9.86 14.02; H159 10.47 8.87 17.42; Cl160 9.78 9.63 18.25"}, "run_times": ["relaxations with the learned potential PET-MAD and D3(BJ) (160 atoms): 50 s on 8 vCPUs (Intel Xeon).", "search for the step's paths with the learned potential PET-MAD and D3(BJ) (160 atoms): 3,166 s on 16 vCPUs (AMD EPYC).", "r²SCAN+rVV10 relaxation in our DFT code, with the learned potential PET-MAD choosing the steps, 4 runs (158 to 160 atoms): 105 to 196 s each on 16 vCPUs (AMD EPYC).", "r²SCAN+rVV10 single point in our DFT code, with a search for lower electronic states, 8 runs (158 to 160 atoms): 269 to 811 s each on 16 vCPUs (AMD EPYC, Intel Xeon).", "r²SCAN+rVV10 search for saddles and their ends in our DFT code, with the learned potential PET-MAD choosing the steps (160 atoms): 3,175 s on 16 vCPUs (AMD EPYC).", "r²SCAN+rVV10 relaxation of a molecule in our DFT code, with the learned potential PET-MAD choosing the steps (2 atoms): 19 s on 8 vCPUs (AMD EPYC).", "r²SCAN+rVV10 single point of a molecule in our DFT code, with a search for lower electronic states (2 atoms): 41 s on 8 vCPUs (Intel Xeon).", "rev-vdW-DF2 single point of a molecule in our DFT code, with a search for lower electronic states (2 atoms): 14 s on 8 vCPUs (AMD EPYC).", "RPBE single point of a molecule in our DFT code, with a search for lower electronic states (2 atoms): 7 s on 8 vCPUs (AMD EPYC).", "HSE06-D3(BJ) single point of a molecule in our DFT code, with a search for lower electronic states (2 atoms): 12 s on 8 vCPUs (AMD EPYC).", "rev-vdW-DF2 single point in our DFT code, with a search for lower electronic states (160 atoms): 187 s on 16 vCPUs (AMD EPYC).", "RPBE single point in our DFT code, with a search for lower electronic states (160 atoms): 168 s on 16 vCPUs (AMD EPYC).", "HSE06-D3(BJ) single point in our DFT code, with a search for lower electronic states (160 atoms): 41 s on one H200.", "rev-vdW-DF2 single points on 3 structures in our DFT code, with a search for lower electronic states (160 atoms): 1,012 s on 16 vCPUs (Intel Xeon).", "RPBE single points on 3 structures in our DFT code, with a search for lower electronic states (160 atoms): 518 s on 16 vCPUs (AMD EPYC).", "HSE06-D3(BJ) single points on 3 structures in our DFT code, with a search for lower electronic states (160 atoms): 93 s on one H200.", "r²SCAN+rVV10 force constants by finite differences in our DFT code, 4 runs (158 to 160 atoms): 1,243 to 1,544 s each on 16 vCPUs (AMD EPYC).", "r²SCAN+rVV10 force constants by finite differences in our DFT code (2 atoms): 25 s on 8 vCPUs (AMD EPYC).", "single points of a molecule or a capped cluster in HSE06-D3(BJ), ωB97M-V, r²SCAN+rVV10, in a triple-zeta basis, in our DFT code, 5 runs (2 to 23 atoms): 7 to 98 s each on 8 vCPUs (AMD EPYC, Intel Xeon)."]}